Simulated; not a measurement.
{"formula": "Ta3NbRu2", "space_group": "Cmmm", "property": "optical response and colour of a metal", "method": {"name": "r²SCAN", "program": "dft", "known_error": "In our tests on 21 metals, its reflectance near 633 nm missed the measured one by 4 percentage points in the median, but by 19 to 28 in copper, TiN and AuAl₂, and in an earlier test by 38 in VN."}, "notes": ["The spectrum is that of independent particles, without local fields or spin–orbit coupling. The free electrons' damping isn't calculated, but taken as 0.1 eV. The transitions between bands are smeared by 0.1 eV, and their lifetimes, which would smooth peaks and dips, are left out.", "A reflectance is a flat surface's at normal incidence, and the colour is that of its mirror reflection in daylight. They and ε are means over polarisations. The film is free-standing and has that mean ε, and the sunlight is AM1.5G. The sphere is far smaller than the wavelength, and a value for a range is a mean over photon energy.", "The lowest plasmon is taken as the first energy at which ε₁ rises through zero with an ε₂ under 2, or under 5 if that zero is sharp. The strongest peak of energy loss can lie far higher. Over 8 eV ε₁ often grazes zero, so the plasmon can be many eV wide, and another zero could have counted. Its energy hasn't been tested against measurement."], "values": {"unscreened_plasma_energy_of_free_electrons_eV": 4.25, "least_unscreened_plasma_energy_over_polarisations_eV": 3.77, "polarisation_of_plasmon_and_onset": "along a", "lowest_plasmon_eV": 15.52, "interband_onset_eV": null, "reflectance_percent": {"450 nm": 61, "550 nm": 63, "633 nm": 61, "650 nm": 60}, "permittivity_at_633_nm": {"ε1": 9.9, "ε2": 38}, "interband_ε2": {"0.5 eV": 64, "0.75 eV": 51, "1 eV": 42, "1.25 eV": 41, "1.5 eV": 39, "2 eV": 39, "3 eV": 22, "5 eV": 17}, "colour_CIELAB": {"L*": 83, "a*": -2, "b*": 2, "C*": 2}, "sunlight_absorbed_by_an_opaque_piece_percent": 38, "daylight_through_a_10_nm_film_percent": 10, "width_of_hyperbolic_range_eV": 0.0, "absorption_of_a_small_sphere_in_water_um2_per_um3": {"400 to 700 nm": 8.8, "700 to 1350 nm": 3.2}, "mean_interband_ε2_from_800_to_2500_nm": 46}, "structure": {"cell": {"a": 4.514, "b": 13.656, "c": 3.176}, "sites": [["Ta", "2a", 0, 0, 0], ["Ta", "4i", 0, 0.3325, 0], ["Nb", "2c", 0.5, 0, 0.5], ["Ru", "4j", 0, 0.17, 0.5]], "relaxed_in": "r²SCAN", "starting_structure": "a calculated one from the Alexandria database"}, "ground_state": {"method": "r²SCAN", "program": "dft", "energy_above_hull_meV_per_atom": 0, "magnetic_order": "none"}, "notes_on_the_results": {"notes": ["The free electrons' plasma energy is 4.25 eV (4.6 along a, 3.8 along b and 4.4 along c). The plasmon is given for light polarised along a, where the crystal conducts best. That polarisation's ε₁ first rises through zero at 0.84 eV, but with an ε₂ of 42 that is too damped to count as a plasmon. The lowest zero that is sharp, or has little loss, is the plasmon at 15.52 eV.", "For light polarised along a, the ε₂ of the transitions between bands is already over 1 at 0.3 eV, the lowest energy that is looked at, so no onset is given. A clear window, in which it stays under 1 just above the plasmon, is looked for only where the plasmon lies under 5 eV.", "At 633 nm, depending on the polarisation, it reflects 59% along a, 62% along b and 61% along c, a contrast of 3 points.", "The absorption of a small sphere of it in water has no strong, clear peak between 0.5 and 5 eV, but rises to 32 μm² per μm³ by 5 eV. The sphere's plasmon needs ε₁ near −3.5 and a small ε₂.", "From 3.06 eV to 3.81 eV, ε₁ is negative for one polarisation and positive for another, and that is the widest of several such stretches. But to count as hyperbolic it has to be larger in size than ε₂ in both, and no such range is 0.05 eV wide. Within that stretch it comes nearest at 3.56 eV, where ε is 1.3 + 20i along a, 0.62 + 17i along b and −6.3 + 16i along c."]}, "run_times": {"this_property": ["r²SCAN single point with independent-particle optics (6 atoms, 640 k-points, 160-point k-mesh for the optics, 103 bands, k·p interpolation between the k-points): 82 s on 4 vCPUs (AMD EPYC)."]}}